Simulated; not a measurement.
{"formula": "Ba5AcS6", "space_group": "C2/m", "property": "plasma frequency and Fermi velocity", "method": {"name": "r²SCAN+rVV10", "program": "The DFT code and BoltzTraP2 26.3.1", "known_error": "In our tests on 28 metals, its plasma frequencies missed the measured ones by 13% in the median and were mostly too high, most of all in the magnets Fe and FeSn, at 1.7 and 2.6 times the measured."}, "notes": ["BoltzTraP2 interpolated the bands from 476 irreducible k-points. The sums over the Fermi surface are at 300 K, without spin–orbit coupling. The plasma frequency is Drude's, unscreened. All electrons are taken to have one mean free path λ, which isn't calculated. Correlations that make electrons heavier are left out."], "values": {"plasma_frequency_eV": 2.47, "rms_fermi_velocity_1e5_m_per_s": 5.72, "resistivity_times_mean_free_path_1e-16_ohm_m2": 47.1, "lowest_plasma_frequency_eV": 2.36, "highest_plasma_frequency_eV": 2.65, "resistivity_times_mean_free_path_along_best_axis_1e-16_ohm_m2": 41.3, "resistivity_times_mean_free_path_along_worst_axis_1e-16_ohm_m2": 51.3}, "structure": {"cell": {"a": 7.748, "b": 13.413, "c": 7.74, "beta": 109.48}, "sites": [["Ba", "2a", 0, 0, 0], ["Ba", "4g", 0, 0.3307, 0], ["Ba", "4h", 0, 0.1661, 0.5], ["Ac", "2d", 0, 0.5, 0.5], ["S", "4i", 0.2613, 0, 0.7439], ["S", "8j", 0.2409, 0.3397, 0.7419]], "relaxed_in": "r²SCAN+rVV10", "starting_structure": "a calculated one from the Alexandria database"}, "ground_state": {"method": "r²SCAN+rVV10", "program": "dft", "energy_above_hull_meV_per_atom": 0, "magnetic_order": "none"}, "notes_on_the_results": {"notes": ["The plasma frequency is 2.65 eV at 11° from [101], 2.38 along b and 2.36 at 11° from [10−1], with a root mean square of 2.47. On their own k-mesh, these sums have 0.23 states per eV and atom at the Fermi level.", "The resistivity times λ is 41.3 × 10⁻¹⁶ Ω m² at 15° from [101], 50.0 along b and 51.3 at 15° from [10−1], with a harmonic mean of 47.1.", "The remaining notes are on the crystal's structure and ground state.", "The ground state's Fermi level lies about 0.6 eV above a gap of about 2.5 eV, with 1 electron between them for every 12 atoms."]}, "run_times": {"this_property": ["r²SCAN+rVV10 single point with band energies, 5 runs (12 atoms, 5×5×5 k-mesh): from 39 s (bands at 68 k-points) to 71 s (bands at 320 k-points) on 16 vCPUs (Intel Xeon), summing to 4.5 min.", "BoltzTraP2, band interpolation and Boltzmann transport, 3 runs (12 atoms, 3 bands): from 3 s (476 irreducible k-points) to 5 s (68 irreducible k-points) on 4 vCPUs (AMD EPYC), summing to 12 s.", "Together these used 72 vCPU-minutes."]}}